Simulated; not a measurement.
{"formula": "BPO4", "space_group": "I-4", "property": "point defect", "of": {"defect": "interstitial Cu"}, "method": {"name": "HSE06 supercell at one k-point, with the atoms held where r²SCAN left them after a search in PBEsol, and corrected for its size", "program": "VASP 6.6.1, with our DFT code for the band gap and the permittivities, and pydefect 0.10.1 for the correction", "known_error": "Twelve levels of V to Ni in five semiconductors, none an oxide or halide, lay 0.2 eV too near the valence band on average and up to 0.75."}, "notes": ["Charges from +3 to −3 were calculated, in a supercell of 78 atoms whose images lie 9.7 Å apart. There, at one mean-value k-point, away from Γ, VASP relaxed 23 defect structures with PBEsol, and then, with r²SCAN, the best at each charge that the defect held. A relaxation stops, often at its first step in the second functional, once it is predicted to gain under 4 meV more in the first or 8 meV in the second, and that gain is counted. One that runs out of steps may have up to 50 meV left. The size correction (after Kumagai and Oba) uses a static permittivity of 4.6 to 5.1 by axis.", "The study in r²SCAN has these doubts. A charge more negative than −1 would be unusual for this defect, and isn't counted. Its last electrons may be trapped on the host's atoms beside it. Whether a charge more negative than −1 is stable isn't known, since that turns on an energy that this method can't give. The hybrid ran only on its structures, so a level beside a charge of −3 isn't settled here either.", "Each charge's spin was chosen at a k-point that splits degenerate levels, and in PBEsol unless another came close there, so a higher one may be the true one. Only its likeliest places were calculated, so a lower one may have been missed. Only the nearest neighbours are listed, so longer bonds may be left out.", "The remaining notes are on the crystal's structure and ground state.", "The gap in r²SCAN is typically 20 to 30% too narrow, by our tests."], "caution": "Some of these results are doubtful; see the notes after them.", "structure": {"cell": {"a": 4.351, "c": 6.66}, "sites": [["B", "2a", 0, 0, 0], ["P", "2c", 0, 0.5, 0.25], ["O", "8g", 0.1387, 0.2414, 0.1231]], "relaxed_in": "r²SCAN", "starting_structure": "a measured one from the Crystallography Open Database"}, "values": {"host_band_gap_eV": 9.52, "stable_charges": [2, 1, -1], "further_charges_may_be_stable": true, "transition_levels": [{"charges": "+2/+1", "above_valence_band_eV": 2.0, "below_conduction_band_eV": 7.52}, {"charges": "+1/-1", "above_valence_band_eV": 6.51, "below_conduction_band_eV": 3.0}]}, "ground_state": {"method": "r²SCAN", "program": "our DFT code", "energy_above_hull_meV_per_atom": 0, "magnetic_order": "none"}, "notes_on_the_results": {"notes": ["VASP then ran HSE06 on six of the defect's structures and on the perfect cell, with the atoms held. Those are the states that were stable in r²SCAN or might become so, with any other spin that lay lowest in PBEsol but that neither of the two could hold, and the hybrid hasn't tested any other charge. The valence-band top is the perfect cell's highest level, moved by r²SCAN's step from its k-point to the true top, and the gap of 9.5 eV is HSE06's by our DFT code.", "As the Fermi level rises through the gap, the defect's charge seems to go from +2 to +1, then −1, then −3. (+2/+1) lies 2.00 eV above the valence-band top and 7.52 eV below the conduction-band bottom. (+1/−1) lies 6.51 eV above the valence-band top and 3.00 eV below the conduction-band bottom. It takes more than one electron at once (negative U), and there the charge 0 lies 0.96 eV higher. (−1/−3) isn't settled, and came out 8.84 eV above the valence-band top and 0.68 eV below the conduction-band bottom. It takes more than one electron at once (negative U), and there the charge −2 lies 0.89 eV higher.", "At a charge of +1, it has 4 O at 2.08 Å. At a charge of +2, with one unpaired electron and 81% of the atoms' spin on one Cu, it has 4 O at 1.98 Å. At a charge of −1, it has 3 O at 1.97 to 2.20 Å and 1 P at 2.16 Å, and one O atom has moved 1.4 Å off its site. At a charge of −3, it has 2 O at 2.06 to 2.46 Å and 2 P at 2.23 to 2.30 Å, and 3 O atoms have moved 0.7 to 0.9 Å off their sites.", "At a charge of +1 at least one starting structure didn't settle, or rearranged the whole cell, and is left out. Where Cu has a partly filled d or f shell, its levels are less sure, since its structures and spins come from semilocal functionals, and a hybrid too can misplace such a shell. At charges of −1, −2 and −3, besides the usual starting structures, three of the structures began with this Cu in the void that it takes at a charge of +1, and two in other voids that were used for the positive charges. In r²SCAN the best structure at −1 came from such a starting structure. Each new best structure was then relaxed at the charges beside its own too, and gave nothing clearly lower there. At −1, r²SCAN relaxed more than one structure, and the first was kept unless another lay over 0.05 eV lower, both with and without the size correction.", "HSE06 often makes so wide a gap too narrow, by a few tenths of an eV or, in the widest, by over 2 eV, so levels may lie further from one edge or both than is given, and one just inside the true gap may be missed."]}, "run_times": {"this_property": ["Our DFT code, r²SCAN single point (6 atoms, 144 k-points): 3 s on 4 vCPUs (AMD EPYC).", "Our DFT code, HSE06 single point with band energies (6 atoms, 75 k-points, bands at 4 k-points): 16 s on 16 vCPUs (AMD EPYC).", "Our DFT code, r²SCAN single point with band energies (6 atoms, 7×7×7 k-mesh, bands at 4 k-points): 8 s on 4 vCPUs (AMD EPYC).", "Our DFT code, r²SCAN DFPT Γ-point phonons, permittivity and Born charges with their ground state (6 atoms, 144 k-points, further k-points of its own for the field's response): 12 s on 4 vCPUs (AMD EPYC).", "pydefect, finite-size charge corrections, 31 runs: 1 to 4 s each on 4 vCPUs, summing to 72 s.", "Its runs, timed or not, include those on the perfect crystal, and the semilocal search for the defect's structures."]}}